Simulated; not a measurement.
{"title": "On bare bixbyite In₂O₃(111), BBr₃ hands one Br to one In atom, while the rest of it bonds to an O atom", "sort": "barrier of a ligand's transfer to an oxide", "process": "A model of a step in thermal atomic layer etching. Materials and reagents are varied systematically, so this pair needn't be a known or workable etch.", "equation": "O* + BBr₃ → O–BBr₂* + Br*", "notation": "A star marks what is bound to the surface. Each gas is the one written molecule, though some would condense or form dimers, as those of Al and Ga do strongly.", "surface": "bare bixbyite In₂O₃(111). The reacting atom is one of the top In atoms, chosen for its low coordination. It starts with 5 O as neighbours. Only paths that hand the ligand to that atom were searched.", "series": [{"series": "On oxides, BBr₃ hands one Br to a metal atom, while the rest of it bonds to an O atom", "what_changes": "the surface", "here": "bare bixbyite In₂O₃(111)"}, {"series": "On the (111) face of a bixbyite oxide, BBr₃ hands one Br to a metal atom, while the rest of it bonds to an O atom", "what_changes": "the compound", "here": "In₂O₃"}], "method": {"slab": "The slab was cut from the bulk crystal, with 3 trilayers, of which the lowest is held. Its back is bare and relaxed. For this record DFT relaxed all but the 40 held atoms of the slab's 120 (In₄₈O₇₂), in a periodic cell of 14.32 by 14.32 Å at 120° (1.78 nm²) that is 22.5 Å high.", "dft": "Plane-wave PAW DFT, with a cutoff of 540 eV (around which the plane waves fade out), the Γ point alone, Gaussian smearing of 0.02 eV and a dipole correction. Each gas is one molecule in a box, at the same cutoff. Structures were converged on r²SCAN+rVV10's own forces, to 0.03 eV/Å unless a doubt says otherwise, by our optimiser, in which a learned potential only chooses the next point. Each energy is then a single point with a search for lower electronic states, magnetic ones included. The values in HSE06-D3(BJ), rev-vdW-DF2 and RPBE are such single points on r²SCAN+rVV10's structures, and not those methods' own minima or saddles. RPBE has no dispersion term, so can put a state that dispersion binds, as it does a large adsorbed molecule, far too high.", "search": "Paths were searched with the potential PET-MAD (PET-MAD-S 1.6, learned from r²SCAN without spin), with D3(BJ) added. From 24 choices of reacting atoms it relaxed 191 poses with the bonds half made, tried to climb from 13 of them to saddles, and drove the bonds from 20 other starts, and found 19 paths, repeats included. The choices were of these sorts: B goes to a bridging O of the same In atom; B goes to a bridging O that isn't bonded to that In atom. 2 of the lowest paths were then tried in DFT. The record gives one that runs downhill from the gas if there is one, and otherwise the lowest, preferring those without side reactions. Each saddle has a negative curvature in DFT, and was followed down on both sides. A lower path, or another reaction altogether, may exist. The chosen path began with the reagent's centre already on the anion, so DFT also sought the way there, by drawing that bond apart.", "zero_point_terms": "They are harmonic, from the vibrations of 15 atoms at and around the reacting bonds, with all the others held.", "warnings": "The optimiser's points go through the program's interface for dynamics, which can warn of a trajectory's energy whenever the search jumps to an unrelated structure. A real change of electronic state at a given structure shows against its single point, and is then listed as a doubt."}, "known_errors": ["This sort of step hasn't been checked against measurements on surfaces.", "A search with twice the effort and another seed led DFT to a highest saddle or a product over 0.1 eV lower in 8 of 28 repeated cases (by up to 1.19 eV), and to another sort of outcome in 3. On bare oxides alone, it found a lower one in 4 of 7. A finer k-mesh changed 14 cases' energies by 0.003 eV on average (0.4% of their mean size), and by at most 0.01.", "Molecules and crystals passed our check of the changes between like cases, against measured or tabulated enthalpies, which include the vibrations that these energies lack. r²SCAN+rVV10's mean errors, with their shares of the enthalpies' mean size, were 0.17 eV (5%) for 19 sublimations of halides, 0.10 eV (9%) for 13 gaseous dimers and adducts, 0.31 eV (33%) for 9 gas reactions that each exchange two to four F for Cl (half of it from InF₃ alone) and 0.33 eV (35%) for 4 reactions that form gaseous acetylacetonates. In the first two groups its values mostly lie above the enthalpies. On r²SCAN+rVV10's structures the four shares were 4, 8, 50 and 52% in HSE06-D3(BJ); 11, 10, 39 and 46% in rev-vdW-DF2; 43, 42, 41 and 53% in RPBE; 4, 5, 35 and 24% in ωB97M-V.", "Energies are electronic ones, extrapolated to no smearing, with no zero-point, thermal or entropy terms and no spin–orbit coupling. They hold for this slab and coverage, and the slab's size wasn't varied for this case.", "Products in which the halogen has also taken the site of one of the surface's O weren't sought, so the series leave out the few that turned up. "], "doubts": ["Some of these results are doubtful; see the notes after them."], "reacting_bonds": {"site_and_mechanism": "B goes to a bridging O that isn't bonded to that In atom", "bonds_to_form": ["Br123–In107", "B121–O88"], "bonds_to_break": ["B121–Br123"]}, "outcome": "One saddle was found on the path.", "values": [{"quantity": "barrier, for a later part of the step"}, {"quantity": "saddle's energy from the gas, for a later part of the step"}, {"quantity": "reverse barrier, for a part of the step"}, {"quantity": "adsorption energy", "definition": "The energy of the adsorbed complex less that of the reactants apart. It's negative where the gas binds. That state is a chemically bound adduct, with B121–O113 formed. Only places near the reacting sites were searched.", "eV": {"r²SCAN+rVV10": -2.9, "HSE06-D3(BJ)": -3.12, "rev-vdW-DF2": -2.47, "RPBE": -1.28}, "agreement": "The slab's 3 methods with dispersion agree on the sign, and span 0.65 eV, or 22% of r²SCAN+rVV10's value. RPBE, without dispersion, has the same sign as r²SCAN+rVV10.", "zero_point_term_to_add_eV": {"r²SCAN+rVV10": 0.03}}, {"quantity": "reaction energy", "definition": "The energy of the path's end less that of the reactants apart. It's negative where the step releases energy. The product is the minimum in which this path ends, and may not be the lowest.", "eV": {"r²SCAN+rVV10": -1.89, "HSE06-D3(BJ)": -2.12, "rev-vdW-DF2": -1.6, "RPBE": -0.73}, "agreement": "The slab's 3 methods with dispersion agree on the sign, and span 0.52 eV, or 28% of r²SCAN+rVV10's value. RPBE, without dispersion, has the same sign as r²SCAN+rVV10.", "zero_point_term_to_add_eV": {"r²SCAN+rVV10": 0.04}}, {"quantity": "reaction energy to the lowest product found", "definition": "The same equation's energy, to a product that DFT relaxed from a given start, which was adapted from a like gas's structure on this face. No path to that product is given. This case's series take this value. Its route or site: B goes to a bridging O that isn't bonded to that In atom. In it In107 is bonded to O116, O109, O78, O110 and O89; O119 is bonded to B121, In105, In100 and In98; B121 is bonded to O119, Br123 and Br124; Br122 is bonded to In99 and In103. In that product the ligand is mainly on another metal atom than the reacting one.", "eV": {"r²SCAN+rVV10": -3.92, "HSE06-D3(BJ)": -4.08, "rev-vdW-DF2": -3.41, "RPBE": -2.34}, "agreement": "The slab's 3 methods with dispersion agree on the sign, and span 0.67 eV, or 17% of r²SCAN+rVV10's value. RPBE, without dispersion, has the same sign as r²SCAN+rVV10."}], "rate_constants": {"about": "log₁₀ of rates in s⁻¹ over one saddle at one site, by harmonic transition-state theory. Each takes its method's energies, and r²SCAN+rVV10's quantum vibrations of the atoms that the zero-point terms cover, with those under 50 cm⁻¹ raised to that. The spread is that of the methods with dispersion. It isn't the whole error, since tunnelling, other paths, anharmonic motion and the other atoms' entropy are left out. None is given where a barrier is too low for the theory, or from a molecule that the method binds by under 3kT. They haven't been checked against measurements, and aren't rates of growth or etching."}, "notes": ["The ligand lands beside the reacting atom, on In106, and not In107."], "states": {"about": "All of these are r²SCAN+rVV10's, unless a key names another method. An atom's number is its place in the cell, and a bonded neighbour is any atom within about 1.3 times the sum of the covalent radii, which at a saddle can be a mere contact. Energies count from the surface before the step, with any arriving gas far away. An imaginary wavenumber is from DFT's curvature along a direction that the optimiser's model gave, so its size is a lower limit. Stiff vibrations are the harmonic ones above 1300 cm⁻¹, of the atoms around the reacting bonds alone. A slab's gap and edges are those of the whole thin slab at its k-points, surface states and underside included, so they aren't the material's own. Where a molecule has no bound empty level, its LUMO is a state of its box. The dipole is the whole cell's, and is positive where its positive end is on top.", "in_order": [{"state": "the surface before the step", "is": "a minimum", "bonded_neighbours_Å": {"O88": "In99 2.14, In103 2.17, In68 2.23, In106 2.31", "In107": "O116 2.10, O78 2.13, O109 2.13, O110 2.15, O89 2.30"}, "bader_charges_e": {"O88": -1.28, "In107": 1.91}, "gap_eV": {"r²SCAN+rVV10": 1.42, "HSE06-D3(BJ)": 2.39}, "band_edges_from_the_vacuum_eV": {"r²SCAN+rVV10": {"highest_filled": -6.51, "lowest_empty": -5.09}, "HSE06-D3(BJ)": {"highest_filled": -7.19, "lowest_empty": -4.8}}, "dipole_e_Å": 0.0}, {"state": "the arriving gas", "is": "a molecule of BBr₃", "lengths_Å": {"B121–Br123": 1.9}, "bonded_neighbours_Å": {"B121": "Br124 1.90, Br122 1.90, Br123 1.90", "Br123": "B121 1.90"}, "bader_charges_e": {"B121": 1.73, "Br123": -0.58}, "homo_lumo_gap_eV": {"r²SCAN+rVV10": 4.63, "HSE06-D3(BJ)": 5.41}}, {"state": "the adsorbed complex", "is": "a minimum off the path, the lowest that was found with the gas whole, which may lie at another site", "energy_eV": -2.9, "lengths_Å": {"B121–Br123": 2.21, "B121–O113": 1.39, "Br123–In96": 2.7}, "bonded_neighbours_Å": {"In96": "O92 2.08, O84 2.14, O70 2.16, O90 2.18, O113 2.38, Br123 2.70", "O113": "B121 1.39, In99 2.23, In93 2.29, In96 2.38", "B121": "O113 1.39, Br122 1.95, Br124 2.16, Br123 2.21", "Br123": "B121 2.21, In96 2.70"}, "bader_charges_e": {"In96": 1.89, "O113": -1.52, "B121": 1.81, "Br123": -0.52, "sum over the atoms from the gas": 0.21}, "gap_eV": {"r²SCAN+rVV10": 1.47, "HSE06-D3(BJ)": 2.45}, "dipole_e_Å": -0.32, "other_bonds_since_the_reactants": "In96–Br123, In99–Br124 and O113–B121 formed"}, {"state": "the path's start", "is": "a minimum", "energy_eV": -1.97, "lengths_Å": {"Br123–In107": 4.81, "B121–O88": 1.39, "B121–Br123": 2.16}, "other_bonds_since_the_reactants": "In99–Br122, In103–Br124 and In106–Br123 formed, and In68–O88 parted"}, {"state": "the saddle", "is": "a saddle", "energy_eV": -1.87, "lengths_Å": {"Br123–In107": 4.67, "B121–O88": 1.35, "B121–Br123": 2.76}, "angles_deg": {"B121–Br123–In107": 90, "Br123–B121–O88": 101}, "imaginary_wavenumber_per_cm": 81, "bonded_neighbours_Å": {"O88": "B121 1.35, In99 2.19, In103 2.29", "In107": "O116 2.09, O109 2.12, O78 2.13, O110 2.15, O89 2.30", "B121": "O88 1.35, Br124 1.94, Br122 1.97", "Br123": "In106 2.60"}, "bader_charges_e": {"O88": -1.53, "In107": 1.92, "B121": 1.95, "Br123": -0.56, "sum over the atoms from the gas": 0.22}, "gap_eV": {"r²SCAN+rVV10": 1.13, "HSE06-D3(BJ)": 1.87}, "dipole_e_Å": -0.58, "other_bonds_since_the_reactants": "In99–Br122, In103–Br124 and In106–Br123 formed, and In68–O88 and O88–In106 parted"}, {"state": "the path's end", "is": "a minimum", "energy_eV": -1.89, "lengths_Å": {"Br123–In107": 4.59, "B121–O88": 1.33, "B121–Br123": 3.21}, "stiff_vibrations_per_cm": [1308], "bonded_neighbours_Å": {"O88": "B121 1.33, In99 2.21, In103 2.31", "In107": "O116 2.09, O109 2.13, O78 2.13, O110 2.15, O89 2.31", "B121": "O88 1.33, Br124 1.92, Br122 1.95", "Br123": "In106 2.57"}, "bader_charges_e": {"O88": -1.52, "In107": 1.92, "B121": 1.99, "Br123": -0.6, "sum over the atoms from the gas": 0.23}, "gap_eV": {"r²SCAN+rVV10": 0.99, "HSE06-D3(BJ)": 1.72}, "dipole_e_Å": -0.59, "other_bonds_since_the_reactants": "In99–Br122 and In106–Br123 formed, and In68–O88 and O88–In106 parted"}]}, "structures": {"about": "Positions in Å of the reacting groups and the atoms that hold them, with the vacuum along +z. The minima and saddles are r²SCAN+rVV10's. The slab is periodic in its plane, so two bonded atoms may be printed a cell apart.", "the path's start": "O78 5.48 3.14 10.96; O88 8.97 0.26 13.89; O89 3.22 4.24 12.34; In99 6.98 0.01 13.09; In103 11.13 0.12 13.23; In106 8.89 2.95 13.30; In107 5.14 3.22 13.07; O109 6.93 2.13 13.29; O110 5.51 5.30 13.46; O116 3.66 1.83 13.56; B121 8.90 0.33 15.28; Br122 7.16 -0.50 15.97; Br123 8.88 2.37 15.98; Br124 10.51 -0.53 16.14", "the saddle": "O78 5.48 3.13 10.96; O88 8.98 0.08 13.95; O89 3.22 4.23 12.34; In99 6.97 -0.01 13.07; In103 11.14 0.11 13.19; In106 8.88 2.98 13.38; In107 5.15 3.20 13.07; O109 6.94 2.09 13.25; O110 5.51 5.28 13.45; O116 3.66 1.82 13.57; B121 8.92 0.00 15.30; Br122 7.19 -0.53 16.08; Br123 8.78 2.68 15.96; Br124 10.54 -0.40 16.29", "the path's end": "O78 5.48 3.13 10.97; O88 8.98 0.00 13.98; O89 3.22 4.22 12.34; In99 6.97 -0.01 13.06; In103 11.14 0.11 13.18; In106 8.88 2.99 13.43; In107 5.15 3.19 13.07; O109 6.95 2.07 13.25; O110 5.52 5.28 13.45; O116 3.66 1.82 13.57; B121 8.92 -0.18 15.30; Br122 7.20 -0.61 16.11; Br123 8.69 2.94 15.99; Br124 10.53 -0.36 16.34"}, "notes_on_the_results": {"doubts": ["The path's start lies 0.93 eV above the adsorbed complex. No path up to it was converged, so a higher saddle may lie there.", "The bond B121–O88 is already made at the path's start, so the reagent is chemically bound there. ", "In the path's end the slab's own bonds In68–O88 and O88–In106 have also parted, and its energy includes that rebuilding.", "In the adsorbed complex, from which the barrier counts, the gas is bonded to In96, In99 and O113 and not to the reacting site. In r²SCAN+rVV10 0.93 eV of that value is its move from there to the path's start."]}, "run_times": ["search for a molecule's low forms with the learned potential OrbMol-v2 (4 atoms): 11 s on 8 vCPUs (AMD EPYC).", "search for the step's paths with the learned potential PET-MAD and D3(BJ) (124 atoms): 4,090 s on 16 vCPUs (Intel Xeon).", "r²SCAN+rVV10 relaxation, with the learned potential PET-MAD choosing the steps, 8 runs (120 to 124 atoms): 74 to 165 s each on 16 vCPUs (AMD EPYC, AMD EPYC 9755, Intel Xeon).", "r²SCAN+rVV10 single point, with a search for lower electronic states, 11 runs (120 to 124 atoms): 69 to 392 s each on 16 vCPUs (AMD EPYC, AMD EPYC 9755, Intel Xeon, Intel Xeon 6975P-C).", "r²SCAN+rVV10 relaxation of a molecule in the DFT code, with the learned potential PET-MAD choosing the steps (4 atoms): 33 s on 8 vCPUs (AMD EPYC).", "r²SCAN+rVV10 single point of a molecule in the DFT code, with a search for lower electronic states (4 atoms): 36 s on 8 vCPUs (AMD EPYC).", "r²SCAN+rVV10 search for saddles and their ends in the DFT code, with the learned potential PET-MAD choosing the steps, 2 runs (124 atoms): 908 to 1,142 s each on 16 vCPUs (AMD EPYC, Intel Xeon).", "search for the lowest product with the learned potential PET-MAD and D3(BJ) (124 atoms): 598 s on 16 vCPUs (AMD EPYC).", "rev-vdW-DF2 single point, with a search for lower electronic states, 3 runs (120 to 124 atoms): 54 to 156 s each on 16 vCPUs (AMD EPYC, AMD EPYC 9755).", "RPBE single point, with a search for lower electronic states, 3 runs (120 to 124 atoms): 58 to 94 s each on 16 vCPUs (AMD EPYC, AMD EPYC 9755).", "HSE06-D3(BJ) single point, with a search for lower electronic states, 2 runs (120 to 124 atoms): 255 to 575 s each on 16 vCPUs (AMD EPYC).", "ωB97M-V single point, with a search for lower electronic states (124 atoms): 822 s on 16 vCPUs (AMD EPYC).", "rev-vdW-DF2 single point of a molecule in the DFT code, with a search for lower electronic states (4 atoms): 14 s on 8 vCPUs (AMD EPYC).", "RPBE single point of a molecule in the DFT code, with a search for lower electronic states (4 atoms): 9 s on 8 vCPUs (AMD EPYC).", "HSE06-D3(BJ) single point of a molecule in the DFT code, with a search for lower electronic states (4 atoms): 16 s on 8 vCPUs (AMD EPYC).", "rev-vdW-DF2 single points on 3 structures in the DFT code, with a search for lower electronic states (124 atoms): 188 s on 16 vCPUs (AMD EPYC).", "RPBE single points on 3 structures in the DFT code, with a search for lower electronic states (124 atoms): 189 s on 16 vCPUs (AMD EPYC).", "HSE06-D3(BJ) single points on 3 structures in the DFT code, with a search for lower electronic states (124 atoms): 1,507 s on 16 vCPUs (AMD EPYC).", "r²SCAN+rVV10 force constants by finite differences in the DFT code, 4 runs (120 to 124 atoms): 673 to 1,974 s each on 16 vCPUs (AMD EPYC, Intel Xeon).", "r²SCAN+rVV10 force constants by finite differences in the DFT code (4 atoms): 62 s on 8 vCPUs (AMD EPYC).", "HSE06-D3(BJ) single point, with a search for lower electronic states (124 atoms): 19 s on one H100."]}